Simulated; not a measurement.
{"formula": "Ca5MgS6", "space_group": "C2/m", "property": "infrared spectrum", "method": {"name": "r²SCAN, from the harmonic vibrations at Γ and the Born charges", "program": "dft", "known_error": "In our tests of r²SCAN on 200 measured infrared and Raman lines of 41 crystals, half of the frequencies were within 1.6% and nine in ten within 7%, soft ones worst, but no intensity was compared with a measurement."}, "notes": ["By symmetry, the optical modes are 7Ag + 8Bg, seen in Raman spectra alone; and 7Au + 11Bu, seen in infrared spectra alone.", "Only a few kinds of bond are examined in naming a mode's motion, so it may also stretch others.", "The lines are at their harmonic, transverse frequencies. Stability away from Γ wasn't calculated. Intensities are areas, averaged over directions and for a mole of the formula as it's written. A relative one has the largest as 100, and is null where symmetry forbids the line. Brackets give the direction of the field that is absorbed. Only the main shares of the kinetic energy are given.", "The remaining notes are on the crystal's structure and ground state.", "The gap in r²SCAN is typically 20 to 30% too narrow, by our tests."], "caution": "Some of these results are doubtful; see the notes after them.", "structure": {"cell": {"a": 6.885, "b": 11.929, "c": 6.882, "beta": 109.48}, "sites": [["Ca", "2a", 0, 0, 0], ["Ca", "4g", 0, 0.3327, 0], ["Ca", "4h", 0, 0.1664, 0.5], ["Mg", "2d", 0, 0.5, 0.5], ["S", "4i", 0.2592, 0, 0.7421], ["S", "8j", 0.2426, 0.3387, 0.7439]], "relaxed_in": "r²SCAN", "starting_structure": "a calculated one from the Alexandria database"}, "values": {"infrared_active_lines": 18, "strongest_line_cm-1": 195, "its_intensity_km_per_mol": 875, "total_intensity_km_per_mol": 5652, "highest_polar_longitudinal_frequency_cm-1": 362, "lines": [{"frequency_cm-1": 147, "symmetry": "Bu (⊥ b)", "relative_intensity": 9, "raman_active": false, "kinetic_energy": "Ca 46%, Mg 43%"}, {"frequency_cm-1": 148, "symmetry": "Bg", "relative_intensity": null, "raman_active": true, "kinetic_energy": "S 56%, Ca 44%"}, {"frequency_cm-1": 152, "symmetry": "Bu (⊥ b)", "relative_intensity": 7, "raman_active": false, "kinetic_energy": "Ca 54%, Mg 42%"}, {"frequency_cm-1": 155, "symmetry": "Ag", "relative_intensity": null, "raman_active": true, "kinetic_energy": "S 58%, Ca 42%"}, {"frequency_cm-1": 157, "symmetry": "Au (∥ b)", "relative_intensity": 17, "raman_active": false, "kinetic_energy": "Mg 56%, Ca 40%"}, {"frequency_cm-1": 163, "symmetry": "Bu (⊥ b)", "relative_intensity": 8, "raman_active": false, "kinetic_energy": "Ca 71%, Mg 16%"}, {"frequency_cm-1": 164, "symmetry": "Bg", "relative_intensity": null, "raman_active": true, "kinetic_energy": "Ca 70%, S 30%"}, {"frequency_cm-1": 166, "symmetry": "Bu (⊥ b)", "relative_intensity": 19, "raman_active": false, "kinetic_energy": "Ca 49%, Mg 42%"}, {"frequency_cm-1": 167, "symmetry": "Au (∥ b)", "relative_intensity": 4, "raman_active": false, "kinetic_energy": "Ca 70%, Mg 17%"}, {"frequency_cm-1": 168, "symmetry": "Bg", "relative_intensity": null, "raman_active": true, "kinetic_energy": "Ca 71%, S 29%"}, {"frequency_cm-1": 173, "symmetry": "Ag", "relative_intensity": null, "raman_active": true, "kinetic_energy": "S 62%, Ca 38%"}, {"frequency_cm-1": 174, "symmetry": "Bg", "relative_intensity": null, "raman_active": true, "kinetic_energy": "Ca 53%, S 47%"}, {"frequency_cm-1": 188, "symmetry": "Bu (⊥ b)", "relative_intensity": 69, "raman_active": false, "kinetic_energy": "S 74%, Ca 26%"}, {"frequency_cm-1": 195, "symmetry": "Au (∥ b)", "relative_intensity": 82, "raman_active": false, "kinetic_energy": "S 67%, Ca 30%"}, {"frequency_cm-1": 195, "symmetry": "Bu (⊥ b)", "relative_intensity": 100, "raman_active": false, "kinetic_energy": "S 74%, Ca 24%"}, {"frequency_cm-1": 218, "symmetry": "Bu (⊥ b)", "relative_intensity": 3, "raman_active": false, "kinetic_energy": "Ca 55%, Mg 25%, S 20%"}, {"frequency_cm-1": 219, "symmetry": "Ag", "relative_intensity": null, "raman_active": true, "kinetic_energy": "Ca 76%, S 24%"}, {"frequency_cm-1": 220, "symmetry": "Bg", "relative_intensity": null, "raman_active": true, "kinetic_energy": "Ca 66%, S 34%"}, {"frequency_cm-1": 223, "symmetry": "Bg", "relative_intensity": null, "raman_active": true, "kinetic_energy": "S 80%, Ca 20%", "motion": "turns MgS₆ groups"}, {"frequency_cm-1": 223, "symmetry": "Au (∥ b)", "relative_intensity": 16, "raman_active": false, "kinetic_energy": "Ca 60%, S 24%, Mg 16%"}, {"frequency_cm-1": 224, "symmetry": "Ag", "relative_intensity": null, "raman_active": true, "kinetic_energy": "S 90%", "motion": "turns MgS₆ groups"}, {"frequency_cm-1": 238, "symmetry": "Bu (⊥ b)", "relative_intensity": 49, "raman_active": false, "kinetic_energy": "S 71%, Ca 27%", "motion": "bends MgS₆ groups"}, {"frequency_cm-1": 241, "symmetry": "Au (∥ b)", "relative_intensity": 28, "raman_active": false, "kinetic_energy": "S 86%", "motion": "bends MgS₆ groups"}, {"frequency_cm-1": 241, "symmetry": "Ag", "relative_intensity": null, "raman_active": true, "kinetic_energy": "S 85%", "motion": "stretches Mg–S symmetrically"}, {"frequency_cm-1": 257, "symmetry": "Bg", "relative_intensity": null, "raman_active": true, "kinetic_energy": "S 55%, Ca 45%"}, {"frequency_cm-1": 260, "symmetry": "Bu (⊥ b)", "relative_intensity": 76, "raman_active": false, "kinetic_energy": "S 64%, Ca 36%"}, {"frequency_cm-1": 263, "symmetry": "Au (∥ b)", "relative_intensity": 45, "raman_active": false, "kinetic_energy": "S 85%", "motion": "bends MgS₆ groups"}, {"frequency_cm-1": 265, "symmetry": "Bu (⊥ b)", "relative_intensity": 89, "raman_active": false, "kinetic_energy": "S 66%, Ca 33%"}, {"frequency_cm-1": 270, "symmetry": "Au (∥ b)", "relative_intensity": 23, "raman_active": false, "kinetic_energy": "S 75%, Ca 24%", "motion": "bends MgS₆ groups"}, {"frequency_cm-1": 271, "symmetry": "Ag", "relative_intensity": null, "raman_active": true, "kinetic_energy": "S 84%, Ca 16%", "motion": "bends MgS₆ groups"}, {"frequency_cm-1": 272, "symmetry": "Bg", "relative_intensity": null, "raman_active": true, "kinetic_energy": "S 69%, Ca 31%"}, {"frequency_cm-1": 283, "symmetry": "Ag", "relative_intensity": null, "raman_active": true, "kinetic_energy": "S 97%", "motion": "bends MgS₆ groups"}, {"frequency_cm-1": 290, "symmetry": "Bu (⊥ b)", "relative_intensity": 1, "raman_active": false, "kinetic_energy": "Ca 83%, Mg 15%"}]}, "ground_state": {"method": "r²SCAN", "program": "dft", "energy_above_hull_meV_per_atom": 24, "magnetic_order": "none"}, "notes_on_the_results": {"notes": ["The second strongest line, at 265 cm⁻¹, is 89% as strong as the strongest, so a small error could make them change places.", "The Born charges, as means over directions and each element's atoms, are 2.33 for Ca, 2.38 for Mg and −2.34 for S."]}, "run_times": {"this_property": ["r²SCAN DFPT Γ-point phonons, permittivity and Born charges with their ground state (12 atoms, 36 k-points, further k-points of its own for the field's response): 32 s on 16 vCPUs (AMD EPYC)."]}}